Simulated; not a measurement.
{"formula": "La3AtO7", "space_group": "Cmcm", "property": "refractive index and optical absorption", "method": {"name": "r²SCAN by independent particles, moved to HSE06's gap, without excitons, local fields, phonons or spin–orbit coupling", "program": "dft", "known_error": "In our tests on 54 crystals with direct gaps over 1.2 eV, it missed the refractive index measured below the gap by 3% on average, while Abbe numbers were about a quarter too high, and absorption near the edge was often only half the measured."}, "notes": ["If p, d or f levels of At form a band edge, spin–orbit coupling mixes them, which can brighten a weak or forbidden transition, though not one that parity forbids, and can shrink the spread between polarisations. r²SCAN misplaces the f levels of La, so the transitions from or to them are unreliable.", "The onsets share the error of HSE06's gap. We have no test against measurement on compounds of Po or At, and in our tests on 56 of Tl, Pb or Bi, HSE06 without spin–orbit coupling missed the measured gap by 0.5 eV on average, and was usually too wide.", "Coordinates of k are in the reciprocal axes of the conventional cell.", "The remaining notes are on the crystal's structure and ground state.", "Nearly all the compounds of At from which the hull is built are copies of like elements' compounds, so a missing competing phase is likelier than usual.", "Spin–orbit coupling, left out unless a result names it, is strong in At. In our r²SCAN tests it raised four astatides' formation energies by 0.2 eV per At atom, lowered KAtF₄'s by as much, and narrowed the astatides' gaps by up to 0.9 eV.", "The gap in r²SCAN is typically 20 to 30% too narrow, by our tests.", "With spin–orbit coupling a gap in r²SCAN is usually too narrow, so it needn't be nearer the real one than the gap without."], "caution": "Some of these results are doubtful; see the notes after them.", "values": {"refractive_index_at_long_wavelengths": 2.19, "electronic_permittivity": 4.81, "refractive_index_at_589_nm": 2.29, "refractive_index_at_589_nm_by_polarisation": {"along a": 2.29, "along b": 2.28, "along c": 2.28}, "birefringence_at_long_wavelengths": 0.034, "birefringence_at_589_nm": 0.014, "abbe_number": 16, "onset_of_direct_absorption_at_1_per_μm_eV": 2.99, "onset_above_band_gap_eV": 0.09, "onset_of_direct_absorption_at_10_per_μm_eV": 3.69, "direct_absorption_at_589_nm_per_μm": 0, "efficiency_of_an_ideal_solar_cell_0.5_μm_thick_by_direct_absorption_percent": 4.4}, "structure": {"cell": {"a": 7.916, "b": 11.289, "c": 8.038}, "sites": [["La", "4a", 0, 0, 0], ["La", "8g", 0.2363, 0.2627, 0.25], ["At", "4b", 0, 0.5, 0], ["O", "4c", 0, 0.1355, 0.25], ["O", "4c", 0, 0.4276, 0.25], ["O", "4c", 0, 0.8711, 0.25], ["O", "16h", 0.2034, 0.3757, 0.528]], "relaxed_in": "r²SCAN", "starting_structure": "a guess, made by putting other elements into another crystal's structure, with its cell estimated from like compounds, by learned potentials and a fit to DFT's volumes"}, "ground_state": {"method": "r²SCAN", "program": "dft", "energy_above_hull_meV_per_atom": 0, "magnetic_order": "none"}, "notes_on_the_results": {"notes": ["Every transition is moved up by 0.60 eV, which makes the least direct gap 2.99 eV, as in HSE06. The band gap in HSE06 is 2.90 eV, and without phonons nothing is absorbed between the two.", "The transition across r²SCAN's least direct gap, at the zone-boundary point k = (0, 1, 0), is weak: its Kane energy 2|p|²/m is 0.66 eV, as a mean over polarisations (0.00 along a, 0.00 along b and 2.0 along c). The first transition at that point whose mean Kane energy is 1 eV or more lies 1.79 eV higher.", "Some polarisation reaches 1 per μm at 2.99 eV, and at 3.43 eV all of them do, a spread of 0.44 eV. By axis, it is first reached at 3.42 eV along a, 3.43 eV along b and 2.99 eV along c.", "Up to 10 eV, the mean ε₂, smoothed by 0.1 eV, has 7 peaks, of which the lowest in energy and the most prominent are 0.86 at 3.2 eV, 5.4 at 5.3 eV, 6.1 at 6.3 eV and 4.8 at 9.7 eV.", "Sunlight (AM1.5G) offers 2.5 mA/cm² above the band gap of 2.90 eV, of which a film 500 nm thick on a mirror, with no reflection at its front, absorbs 1.8 by direct transitions. With only the radiative loss of a perfect absorber with that gap, a film's efficiency would be 4.4%.", "Spin–orbit coupling, which is left out, narrows the least direct gap by 0.81 eV, and may move the onsets by as much. The Abbe number would be lower, with the edge so near to blue light. A solar cell's efficiency could be far from this one."]}, "run_times": {"this_property": ["HSE06 single point with band energies (22 atoms, 36 k-points, bands at 2 k-points): 31 s on 16 vCPUs (AMD EPYC).", "r²SCAN single point with independent-particle optics, 2 runs (22 atoms, 48 k-points): 37 s (1 k-point for the optics, 105 empty bands) and 8.7 min (146 empty bands, k·p interpolation between the k-points) on 4 vCPUs (Intel Xeon).", "Together these used 45 vCPU-minutes."]}}